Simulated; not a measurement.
{"formula": "TaRhPd", "space_group": "I4mm", "property": "electric field gradients and quadrupole couplings", "method": {"name": "r²SCAN", "program": "our DFT code", "known_error": "In our tests on 74 crystals, 83 quadrupole couplings of various elements lay typically 10% from the measured ones, and within 25% four times in five, though small ones can be far off."}, "notes": ["The gradients are for atoms at rest. Vzz is the tensor's principal value of largest size. A coupling is the size of eQVzz/h, for the isotope's tabulated quadrupole moment Q (Stone, IAEA, INDC(NDS)-0833, 2021).", "Spin–orbit coupling is left out, which can move the gradients at and beside Ta. In our tests it moved some heavy elements' by next to nothing, and Bi's in Bi₂Se₃ by over half.", "The gradient at Pd is what is left of large parts that cancel. In our repeats of gradients over 0.3 × 10²¹ V/m² that passed our other checks, our DFT code's and VASP's sizes differed by over a quarter at 3 of 36 sites of Pd and 12 of 55 of Pt."], "caution": "Some of these results are doubtful; see the notes after them.", "values": {"sites": {"Ta": {"Vzz_1e21_V_per_m2": 4.83, "asymmetry": 0.0, "isotope": "181Ta", "quadrupole_coupling_size_MHz": 370, "highest_NQR_line_MHz": 79.3}, "Rh": {"Vzz_1e21_V_per_m2": -14.8, "asymmetry": 0.0}, "Pd": {"Vzz_1e21_V_per_m2": -9.33, "asymmetry": 0.0, "Vzz_axis": "along c (along its bonds to Rh and Ta)", "isotope": "105Pd", "quadrupole_coupling_size_MHz": 149, "highest_NQR_line_MHz": 44.7}}}, "structure": {"cell": {"a": 3.281, "c": 8.674}, "sites": [["Ta", "2a", 0, 0, 0], ["Rh", "2a", 0, 0, 0.352], ["Pd", "2a", 0, 0, 0.6683]], "relaxed_in": "r²SCAN", "starting_structure": "a calculated one from the Alexandria database"}, "ground_state": {"method": "r²SCAN", "program": "our DFT code", "energy_above_hull_meV_per_atom": 57, "magnetic_order": "none"}, "notes_on_the_results": {"notes": ["By Löwdin's projections, Pd's d orbitals hold 9.21 electrons, and dxy + dx²−y² − (dxz + dyz)/2 − dz² is +0.02, with z along the axis of Vzz. These counts move charge from anions to cations, so they compare only between sites with like neighbours, and to about 0.03 electron. A positive imbalance makes Vzz more positive, but uneven p orbitals, which aren't counted, often outweigh it.", "At Ta and Rh, a coarser mesh of k-points may change the gradient by up to a quarter, or by 0.04 × 10²¹ V/m² where it is small."]}, "run_times": {"this_property": ["Our DFT code, r²SCAN single point with electric field gradients (3 atoms, 21,952 k-points): 11 s on 16 vCPUs (AMD EPYC).", "Our DFT code, r²SCAN single point with electric field gradients (3 atoms, 9,000 k-points): 51 s on 4 vCPUs (Intel Xeon).", "Our DFT code, r²SCAN single point (3 atoms, 4,608 k-points): 33 s on 4 vCPUs (Intel Xeon).", "Together these used 8.5 vCPU-minutes."]}}